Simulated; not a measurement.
{"formula": "Sr2DyNbO6", "space_group": "P2_1/c", "property": "point defect", "of": {"defect": "Mg on Dy's site"}, "method": {"name": "HSE06 supercell at one k-point, with the atoms held where r²SCAN left them after a search in PBEsol, and corrected for its size", "program": "VASP 6.6.1, with our DFT code for the band gap and the permittivities, and pydefect 0.10.1 for the correction", "known_error": "Only two deep acceptors' levels were checked, which were 0.06 and 0.13 eV deeper than measured; it binds localised holes less deeply than our study in r²SCAN, by up to 2 eV in the widest gaps."}, "notes": ["Charges from +3 to −1 were calculated, in a supercell of 80 atoms whose images lie 11.6 Å apart. There, at one mean-value k-point, away from Γ, VASP relaxed 15 defect structures with PBEsol, and then, with r²SCAN, the best at each charge that the defect held. A relaxation stops, often at its first step in the second functional, once it is predicted to gain under 4 meV more in the first or 8 meV in the second, and that gain is counted. One that runs out of steps may have up to 50 meV left. The size correction (after Kumagai and Oba) uses a static permittivity of 29 to 35 by axis.", "This Mg has no valence electron left to give once the defect's charge is −1, so at +1 the further holes are on the host's atoms. Only the nearest neighbours are listed, so longer bonds may be left out.", "In such a compound of Nb, HSE06's gap may be too wide as well as too narrow, and the levels' depths err with it.", "The remaining notes are on the crystal's structure and ground state.", "Dy is calculated as trivalent, with its 4f electrons held in the core, so their moment and levels are left out. Its PAW file is pslibrary's, regenerated with an added f projector that was set by agreement with VASP.", "The gap in r²SCAN is usually too narrow, but the 4f levels that are left out, above all Pr's and Tb's, can really lie inside a wide gap, and make the real one narrower still."], "caution": "Some of these results are doubtful; see the notes after them.", "structure": {"cell": {"a": 5.806, "b": 5.887, "c": 10.067, "beta": 125.01}, "sites": [["Sr", "4e", 0.2583, 0.0375, 0.7496], ["Dy", "2a", 0, 0, 0], ["Nb", "2d", 0.5, 0, 0.5], ["O", "4e", 0.1837, 0.0243, 0.2654], ["O", "4e", 0.2676, 0.6968, 0.0416], ["O", "4e", 0.351, 0.2253, 0.0453]], "relaxed_in": "r²SCAN", "starting_structure": "a calculated one from the Open Quantum Materials Database"}, "values": {"host_band_gap_eV": 4.87, "stable_charges": [2, 1, -1], "transition_levels": [{"charges": "+2/+1", "above_valence_band_eV": 0.8, "below_conduction_band_eV": 4.07}, {"charges": "+1/-1", "above_valence_band_eV": 1.18, "below_conduction_band_eV": 3.7}]}, "ground_state": {"method": "r²SCAN", "program": "our DFT code", "energy_above_hull_meV_per_atom": 0, "magnetic_order_without_4f_moments": "none"}, "notes_on_the_results": {"notes": ["VASP then ran HSE06 on four of the defect's structures and on the perfect cell, with the atoms held. Those are the states that were stable in r²SCAN or might become so, and the hybrid hasn't tested any other charge. The valence-band top is the perfect cell's highest level, moved by r²SCAN's step from its k-point to the true top, and the gap of 4.9 eV is HSE06's by our DFT code. The 4f electrons of Dy are held in the core, so any band edge, level or trapping that they would bring is left out.", "As the Fermi level rises through the gap, the defect's charge goes from +2 to +1, then −1. (+2/+1) lies 0.80 eV above the valence-band top and 4.07 eV below the conduction-band bottom. (+1/−1) lies 1.18 eV above the valence-band top and 3.70 eV below the conduction-band bottom. It takes more than one electron at once (negative U), and there the charge 0 lies 0.40 eV higher.", "Counting from the valence-band top, the study from r²SCAN's energies, in the same gap, has (+2/+1) at 0.99 eV; (+1/0) at 1.00 eV; (0/−1) at 1.08 eV. That study's energy at a charge of 0 isn't plain r²SCAN's, whose self-interaction tends to spread a carrier. The trapped hole's energy is taken from its orbital, as calculated in the same structure without that carrier.", "At a charge of −1, it has 6 O at 2.17 Å, where Dy had 6 O at 2.24 Å. At a charge of +1, it has 6 O at 1.98 to 2.24 Å, where Dy had 6 O at 2.24 Å, and lies 0.3 Å off the site, and one O atom has moved 1.2 Å off its site, and two O have formed a bond of 1.53 Å. At a charge of +2, with one unpaired electron and 81% of the atoms' spin on two O, it has 6 O at 1.94 to 2.22 Å, where Dy had 6 O at 2.24 Å, and lies 0.4 Å off the site, and one O atom has moved 1.3 Å off its site, and two O have formed a bond of 1.41 Å.", "At a charge of +2, HSE06 leaves a force of 2.9 eV/Å, net of any in the perfect cell, on an atom, so that state might gain up to some tenths of an eV by relaxing. With self-interaction taken out, the study in r²SCAN traps a hole 1.08 eV from the valence-band top, at a charge of 0. Methods can differ by half an eV or more on such a carrier, even on one structure."]}, "run_times": {"this_property": ["Our DFT code, r²SCAN single point (20 atoms, 36 k-points): 15 s on 4 vCPUs (AMD EPYC).", "Our DFT code, HSE06 single point with band energies (20 atoms, 24 k-points, bands at 5 k-points): 1.9 min on 16 vCPUs (AMD EPYC).", "Our DFT code, r²SCAN single point with band energies (20 atoms, 64 k-points, bands at 4 k-points): 21 s on 4 vCPUs (AMD EPYC).", "Our DFT code, r²SCAN DFPT Γ-point phonons, permittivity and Born charges with their ground state (20 atoms, 36 k-points, 144-point k-mesh for the field's response in a reduced basis): 8.5 min on 16 vCPUs (AMD EPYC).", "pydefect, finite-size charge corrections, 23 runs: 2 to 4 s each on 4 vCPUs, summing to 59 s.", "Its runs, timed or not, include those on the perfect crystal, and the semilocal search for the defect's structures."]}}